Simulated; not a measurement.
{"capacitor": "A film of polar (Pca2₁) ZrO₂ (001), 8 cation planes thick, at the polar bulk's lattice, between W(110) electrodes, with 1/2 O removed for each outermost cation at the top face", "model": "It's a periodic stack at 0 K, which starts as one domain with abrupt, coherent interfaces, though the search may move their outermost anions. One slab of the electrode joins the film's top to the next image's bottom, which shorts the capacitor. The cell's area is 80.0 Å², each plane has 6 of the film's cations, and the electrodes are strained onto it. Unless a change is named, the film starts stoichiometric, with each face ending in half of a plane of O, one for each outermost cation. Polarisation is counted from the cubic fluorite's, with every O kept between its two planes of cations.", "method": "Plane-wave PAW DFT in VASP 6.6.1 at 520 eV, with 2 irreducible k-points, Gaussian smearing of 0.15 eV and no spin. For each face the learned potential PET-MAD proposed structures, from a basin-hopping search of the registry and the outermost atoms' places, at one orientation of the electrode. Where it found several low ones, they were ranked by three DFT steps each, in a film of 6 cation planes whose middle was held as in the bulk. The whole stack's atoms and its third cell vector were then relaxed in r²SCAN+rVV10, with PET-MAD proposing the steps. Every other method is a single point on that structure. A barrier is the distance from the Fermi level to the film's band edge, extrapolated to its outermost cations along the straight line of the electrostatic potential at its middle's atoms, whose slope is the field. In a polar (001) fluorite that line is fitted with a tail from each face, which falls to 31% a plane, so its field is the one that the middle would have without the faces' distortions. r²SCAN+rVV10's edges are those of a crystal that repeats the film's middle, on a Γ-centred mesh and without spin–orbit coupling. Each other method's edges are those, moved by its difference from r²SCAN+rVV10 in the bulk. r²SCAN+rVV10, PBEsol, LDA and RPBE, whose gaps are too small, are each self-consistent in the whole stack, as is TASK, whose gap is wider. The values with HSE06's edges keep r²SCAN+rVV10's potential and Fermi level in the stack. The polarisation is the Berry phase of the crystal that repeats the middle, and the displacement field adds the electrons' response to the film's field, by PBEsol's optical permittivity. A layer's offset is null where it lacks a fifth or more of the bulk's anions. A contact is a pair within 1.2 times the sum of its covalent radii, and isn't a bond where anions lie between two metals.", "known_errors": "These ideal interfaces miss our marks against measured ones, which are rough, oxidised and full of defects. Our 52 barriers with HSE06's edges are a mean of 0.6 eV (28%) off, counting three that we couldn't calculate as wholly wrong, and their changes between electrodes 0.47 eV (94%), with 71% of signs right. In GaN the Fermi level always came out too near the valence band, by up to 1.2 eV. In our own tests, HSE06 in the whole stack differed from its edges alone by a mean of 0.15 eV, and by up to 0.7 (25%). An electrode twice as thick moved two stacks' barriers by up to 0.07 eV (3%), and Quantum ESPRESSO matched VASP's PBEsol barriers to a mean of 0.01 eV (under 1%). The barriers' changes on switching also miss our mark. Eight are a mean of 0.7 eV (130%) from measured ones, which is worse than guessing no change. SrRuO₃'s screening length on BaTiO₃ is 2.1 and 3.4 times two measured ones. An electrode twice as thick moved two stacks' changes by 0.05 eV (14 and 10%). The four built-in voltages that we checked against measurements were a mean of 1.3 V (about 190%) off, and two had the wrong sign. These energies have no measured values to be checked against. Faces of nearly the same energy can have very different barriers, and the search can miss a lower one. Between HfO₂, Hf₀.₅Zr₀.₅O₂ and ZrO₂ on one electrode, beyond the usual shift between those films, 30% of the barriers differed by over 0.25 eV (14% of their mean), and the worst by 2.5 eV, which can reverse the change on switching. So such a difference may come from the face that was found, and not from the film or electrode.", "numerical_checks": {"polarised_upwards": "The relaxation took 7 DFT points, and left a largest force of 0.022 eV/Å. With the faces' tails fitted, r²SCAN+rVV10's voltage across the film, as the top's barrier less the bottom's, is -0.19 V, where a plain line gives -0.34. A single point with spin kept some moments, but changed the energy by under 0.005 eV a cell, which is too little to tell whether the stack is magnetic. A finer k-mesh moves PBEsol's barriers by up to 0.005 eV (0.1% of its gap), and the voltage across the film from -0.164 to -0.161 V (by 1%).", "polarised_downwards": "The relaxation took 7 DFT points, and left a largest force of 0.026 eV/Å. With the faces' tails fitted, r²SCAN+rVV10's voltage across the film, as the top's barrier less the bottom's, is -0.51 V, where a plain line gives -0.31. A single point with spin kept some moments, but changed the energy by under 0.005 eV a cell, which is too little to tell whether the stack is magnetic. A finer k-mesh moves PBEsol's barriers by up to 0.019 eV (0.5% of its gap), and the voltage across the film from -0.472 to -0.470 V (by 0%)."}, "the_film's_bulk": {"lattice": "stress-free", "atoms_in_its_cell": 12, "that_cell's_r²SCAN+rVV10_edges_A": [5.269, 5.059, 5.081], "angles_deg": [90.0, 90.0, 90.0], "gaps_eV": {"r²SCAN+rVV10": 4.39, "PBEsol": 3.83, "LDA": 3.79, "RPBE": 3.93, "TASK": 5.1, "HSE06": 5.53}, "the_polar_phase's_r²SCAN+rVV10_polarisation_across_the_film_uC_per_cm2": 54.3, "its_PBEsol_optical_permittivity": 5.43}, "the_electrodes": {"crystal": "bcc W", "face": "W(110)", "r²SCAN+rVV10_bulk_a_b_c_A": [3.153, 3.153, 3.153], "principal_strains_to_fit_the_film_percent": [2.6, 0.8], "atomic_planes": 5, "atoms_in_its_first_plane": {"W": 11}}, "on_switching": {"about": "Each polarity has its own lowest interfaces, so these include any change in their bonding or registry, which a real electrode may not follow. The effective screening length is ε₀ times the barrier's change over the displacement field's, and is negative where that bonding outweighs the imperfect screening.", "the_bottom_electrode": {"electron_barrier_with_the_polarisation_pointing_away_less_towards_it_eV": {"r²SCAN+rVV10": -0.37, "PBEsol": -0.34, "LDA": -0.32, "RPBE": -0.35, "TASK": -0.41, "the_methods_agree_in_sign": "yes", "PBEsol_on_a_finer_k-mesh": -0.36}, "r²SCAN+rVV10_effective_screening_length_A": -0.029}, "the_top_electrode": {"electron_barrier_with_the_polarisation_pointing_away_less_towards_it_eV": {"r²SCAN+rVV10": 0.04, "PBEsol": 0.03, "LDA": 0.03, "RPBE": 0.03, "TASK": 0.05, "the_methods_agree_in_sign": "too close to tell", "PBEsol_on_a_finer_k-mesh": 0.05}, "r²SCAN+rVV10_effective_screening_length_A": 0.003}, "built-in_voltage_as_the_top's_electron_barrier_less_the_bottom's_interpolated_to_no_displacement_field_V": {"r²SCAN+rVV10": -0.34, "PBEsol": -0.3, "LDA": -0.31, "RPBE": -0.31, "TASK": -0.37, "the_methods_agree_in_sign": "yes"}, "mean_of_the_two_electron_barriers_upwards_less_downwards_eV": {"r²SCAN+rVV10": -0.2, "PBEsol": -0.18, "LDA": -0.18, "RPBE": -0.19, "TASK": -0.23, "the_methods_agree_in_sign": "yes"}, "energy_polarised_upwards_less_downwards_J_per_m2": {"r²SCAN+rVV10": 0.21, "PBEsol": 0.19, "LDA": 0.18, "RPBE": 0.22, "the_methods_agree_in_sign": "yes", "PBEsol_on_a_finer_k-mesh": 0.17}, "r²SCAN+rVV10_voltage_on_the_top_electrode_that_would_make_both_equally_stable_to_first_order_V": -0.19}, "what_the_change_does": {"about": "These are against the same capacitor with no change. The changed face was searched afresh, so they include any change in its reconstruction or registry, which can outweigh a small change's own effect. The O goes to O₂ at 0 K, with no zero-point energy or correction of the molecule's binding.", "without_the_change": "It stays polar, with 105% of the bulk's polarisation across its middle.", "polarised_upwards": {"outcome": "It stays polar, with 95% of the bulk's polarisation across its middle.", "shift_of_the_top's_electron_barrier_eV": {"r²SCAN+rVV10": -0.59, "PBEsol": -0.53, "LDA": -0.53, "RPBE": -0.54, "TASK": -0.65, "the_methods_agree_in_sign": "yes"}, "energy_of_the_change_eV_for_each_atom_removed": {"r²SCAN+rVV10": 4.72, "PBEsol": 4.43, "LDA": 4.89, "RPBE": 3.88, "the_methods_agree_in_sign": "yes", "PBEsol_on_a_finer_k-mesh": 4.44}}, "polarised_downwards": {"outcome": "It stays polar, with 109% of the bulk's polarisation across its middle.", "shift_of_the_top's_electron_barrier_eV": {"r²SCAN+rVV10": -0.2, "PBEsol": -0.18, "LDA": -0.18, "RPBE": -0.17, "TASK": -0.23, "the_methods_agree_in_sign": "yes"}, "energy_of_the_change_eV_for_each_atom_removed": {"r²SCAN+rVV10": 4.38, "PBEsol": 4.12, "LDA": 4.6, "RPBE": 3.51, "the_methods_agree_in_sign": "yes", "PBEsol_on_a_finer_k-mesh": 4.15}}}, "polarised_upwards": {"outcome": "It stays polar, with 95% of the bulk's polarisation across its middle.", "between_the_outermost_cation_planes_A": 17.67, "barriers_at_the_bottom_and_top_eV": {"HSE06's edges on r²SCAN+rVV10's line-up": {"for_electrons": [1.94, 1.75], "for_holes": [3.62, 3.81]}, "r²SCAN+rVV10": {"for_electrons": [1.53, 1.34], "for_holes": [2.89, 3.08]}, "PBEsol": {"for_electrons": [1.28, 1.11], "for_holes": [2.58, 2.74]}, "LDA": {"for_electrons": [1.24, 1.06], "for_holes": [2.58, 2.75]}, "RPBE": {"for_electrons": [1.33, 1.17], "for_holes": [2.63, 2.79]}, "TASK": {"for_electrons": [1.82, 1.61], "for_holes": [3.31, 3.52]}, "PBEsol_on_a_finer_k-mesh": {"for_electrons": [1.27, 1.11], "for_holes": [2.58, 2.75]}}, "upward_field_in_the_film_MV_per_cm": {"r²SCAN+rVV10": -1.1, "PBEsol": -0.9, "LDA": -1.0, "RPBE": -0.9, "TASK": -1.2}, "r²SCAN+rVV10_in_the_middle": {"upward_polarisation_of_its_structure_at_no_field_uC_per_cm2": 51.5, "upward_displacement_field_uC_per_cm2": 51.0, "strain_across_the_film_percent": -0.1}, "r²SCAN+rVV10_cation_planes_from_the_bottom": {"height_A": [0.0, 2.51, 5.07, 7.61, 10.15, 12.69, 15.22, 17.67], "cations'_offset_above_their_layer's_anions_A": [null, 0.26, 0.27, 0.28, 0.28, 0.28, 0.28, null], "that_offset_in_the_bulk_A": [0.29, 0.29, 0.29, 0.29, 0.29, 0.29, 0.29, 0.29], "states_at_the_Fermi_level_per_eV_and_cation": [0.1, 0.0064, 0.00033, 3.3e-05, 0.00011, 0.0016, 0.017, 0.25], "cations'_mean_Bader_charge_e": [2.45, 2.68, 2.68, 2.68, 2.68, 2.68, 2.67, 2.11]}, "r²SCAN+rVV10_interfaces": {"bottom": {"outermost_cations_to_the_electrode's_first_plane_A": 2.78, "that_plane's_buckling_A": 0.23, "outermost_non-metals'_heights_beyond_those_cations_A": {"O": [1.16, 1.17, 1.21, 1.26, 1.36, 1.38]}, "contacts_from_the_film_to_the_electrode": [{"pair": "O–W", "per_nm2": 17.5, "shortest_and_mean_A": [2.04, 2.16]}, {"pair": "Zr–W", "per_nm2": 28.8, "shortest_and_mean_A": [2.98, 3.45]}], "Bader_charge_of_the_electrode's_nearer_half_e_per_nm2": 2.96, "outermost_non-metals'_mean_Bader_charges_e": {"O": -1.26}, "search": "PET-MAD relaxed 192 structures, and DFT tried 4. In J/m² over the chosen one they had 0.00, 0.00, 0.13, 0.08 in r²SCAN+rVV10, roughly, and 0.00, 0.00, 0.08, 0.11 on PET-MAD."}, "top": {"outermost_cations_to_the_electrode's_first_plane_A": 2.49, "that_plane's_buckling_A": 0.28, "outermost_non-metals'_heights_beyond_those_cations_A": {"O": [0.28, 0.32, 0.39]}, "contacts_from_the_film_to_the_electrode": [{"pair": "O–W", "per_nm2": 3.8, "shortest_and_mean_A": [2.03, 2.08]}, {"pair": "Zr–W", "per_nm2": 30.0, "shortest_and_mean_A": [2.74, 3.24]}], "the_film_is_reconstructed_here": "Its atoms under the outermost cations lie up to 0.7 Å from the bulk's sites.", "Bader_charge_of_the_electrode's_nearer_half_e_per_nm2": -2.88, "outermost_non-metals'_mean_Bader_charges_e": {"O": -1.27}, "search": "PET-MAD relaxed 192 structures, and DFT tried 4. In J/m² over the chosen one they had 0.00, 0.02, 0.20, 0.10 in r²SCAN+rVV10, roughly, and 0.00, 0.00, 0.04, 0.04 on PET-MAD."}}, "r²SCAN+rVV10_structure": {"formula": "O93Zr48W55", "cell_A": [[5.269, 0.0, 0.0], [0.0, 15.177, 0.0], [-2.645, -3.043, 31.694]], "only_these_atoms_are_printed": "those from 0.7 Å inside the outermost cations' planes to 3.7 Å outside", "atoms_x_y_z_A": "W 3.24 8.30 -2.91; W 0.44 9.82 -2.88; W 4.44 0.22 -2.83; W 3.70 5.73 -2.82; W 1.37 4.43 -2.77; W 2.11 14.03 -2.76; W 1.52 1.56 -2.76; W 0.78 7.03 -2.74; W 4.10 2.80 -2.72; W 2.88 11.01 -2.69; W 5.13 12.36 -2.68; O 0.65 3.12 -1.38; O 3.25 4.22 -1.36; O 3.58 14.31 -1.26; O 0.60 8.54 -1.21; O 3.17 9.43 -1.17; O 0.84 13.43 -1.16; Zr 5.02 5.04 -0.03; Zr 2.36 7.74 -0.03; Zr 2.44 2.57 0.00; Zr 2.51 12.71 0.00; Zr 5.00 10.08 0.03; Zr 5.15 15.07 0.04; O 3.36 6.06 0.70; Zr 5.20 7.45 17.55; Zr 2.52 5.08 17.59; Zr 2.69 10.20 17.69; Zr 0.10 12.77 17.70; Zr 5.14 2.78 17.75; Zr 2.76 14.83 17.76; O 2.07 12.13 17.95; O 4.66 10.87 17.99; O 3.99 1.18 18.07; W 0.57 5.40 20.05; W 2.00 12.33 20.06; W 4.77 10.84 20.07; W 3.92 1.26 20.09; W 2.89 6.80 20.10; W 3.50 4.03 20.14; W 1.16 2.63 20.22; W 1.42 15.05 20.24; W 4.33 13.69 20.24; W 0.03 8.13 20.29; W 2.42 9.51 20.33"}}, "polarised_downwards": {"outcome": "It stays polar, with 109% of the bulk's polarisation across its middle.", "between_the_outermost_cation_planes_A": 17.66, "barriers_at_the_bottom_and_top_eV": {"HSE06's edges on r²SCAN+rVV10's line-up": {"for_electrons": [2.3, 1.79], "for_holes": [3.25, 3.76]}, "r²SCAN+rVV10": {"for_electrons": [1.9, 1.38], "for_holes": [2.52, 3.03]}, "PBEsol": {"for_electrons": [1.62, 1.14], "for_holes": [2.24, 2.71]}, "LDA": {"for_electrons": [1.56, 1.09], "for_holes": [2.25, 2.72]}, "RPBE": {"for_electrons": [1.68, 1.2], "for_holes": [2.27, 2.75]}, "TASK": {"for_electrons": [2.23, 1.66], "for_holes": [2.89, 3.46]}, "PBEsol_on_a_finer_k-mesh": {"for_electrons": [1.63, 1.16], "for_holes": [2.22, 2.69]}}, "upward_field_in_the_film_MV_per_cm": {"r²SCAN+rVV10": -2.9, "PBEsol": -2.7, "LDA": -2.6, "RPBE": -2.7, "TASK": -3.2}, "r²SCAN+rVV10_in_the_middle": {"upward_polarisation_of_its_structure_at_no_field_uC_per_cm2": -59.2, "upward_displacement_field_uC_per_cm2": -60.6, "strain_across_the_film_percent": -0.3}, "r²SCAN+rVV10_cation_planes_from_the_bottom": {"height_A": [0.0, 2.5, 5.02, 7.55, 10.09, 12.62, 15.16, 17.66], "cations'_offset_above_their_layer's_anions_A": [null, -0.32, -0.32, -0.32, -0.31, -0.31, -0.3, null], "that_offset_in_the_bulk_A": [-0.29, -0.29, -0.29, -0.29, -0.29, -0.29, -0.29, -0.29], "states_at_the_Fermi_level_per_eV_and_cation": [0.18, 0.007, 0.00051, 4.6e-05, 6.1e-05, 0.00057, 0.008, 0.18], "cations'_mean_Bader_charge_e": [2.28, 2.67, 2.68, 2.68, 2.68, 2.68, 2.67, 2.33]}, "r²SCAN+rVV10_interfaces": {"bottom": {"outermost_cations_to_the_electrode's_first_plane_A": 2.55, "that_plane's_buckling_A": 0.34, "outermost_non-metals'_heights_beyond_those_cations_A": {"O": [0.31, 0.36, 0.41, 0.47, 0.51, 0.91]}, "contacts_from_the_film_to_the_electrode": [{"pair": "O–W", "per_nm2": 8.8, "shortest_and_mean_A": [2.01, 2.08]}, {"pair": "Zr–W", "per_nm2": 28.8, "shortest_and_mean_A": [2.83, 3.25]}], "Bader_charge_of_the_electrode's_nearer_half_e_per_nm2": -0.05, "outermost_non-metals'_mean_Bader_charges_e": {"O": -1.26}, "search": "PET-MAD relaxed 192 structures, and DFT tried 4. In J/m² over the chosen one they had 0.00, 0.00, 0.11, 0.10 in r²SCAN+rVV10, roughly, and 0.00, 0.08, 0.10, 0.11 on PET-MAD."}, "top": {"outermost_cations_to_the_electrode's_first_plane_A": 2.73, "that_plane's_buckling_A": 0.25, "outermost_non-metals'_heights_beyond_those_cations_A": {"O": [1.2, 1.25, 1.35]}, "contacts_from_the_film_to_the_electrode": [{"pair": "O–W", "per_nm2": 8.8, "shortest_and_mean_A": [2.05, 2.15]}, {"pair": "Zr–W", "per_nm2": 28.8, "shortest_and_mean_A": [2.78, 3.42]}], "Bader_charge_of_the_electrode's_nearer_half_e_per_nm2": -0.28, "outermost_non-metals'_mean_Bader_charges_e": {"O": -1.27}, "search": "PET-MAD relaxed 192 structures, and DFT tried 4. In J/m² over the chosen one they had 0.00, 0.05, 0.10, 0.01 in r²SCAN+rVV10, roughly, and 0.00, 0.07, 0.09, 0.10 on PET-MAD."}}, "r²SCAN+rVV10_structure": {"formula": "O93Zr48W55", "cell_A": [[5.269, 0.0, 0.0], [0.0, 15.177, 0.0], [0.407, 3.238, 31.687]], "only_these_atoms_are_printed": "those from 0.7 Å inside the outermost cations' planes to 3.7 Å outside", "atoms_x_y_z_A": "W 5.07 12.02 -2.74; W 2.73 10.67 -2.73; W 0.86 6.53 -2.59; W 1.67 1.00 -2.59; W 3.78 5.16 -2.57; W 3.99 2.37 -2.57; W 1.24 3.75 -2.56; W 2.12 13.37 -2.47; W 4.61 14.82 -2.42; W 0.41 9.37 -2.41; W 3.18 7.86 -2.40; O 3.83 3.76 -0.91; O 1.18 3.84 -0.51; O 1.99 13.34 -0.47; O 4.57 14.52 -0.41; O 0.54 9.35 -0.36; O 3.19 8.10 -0.31; Zr 2.49 5.27 -0.07; Zr 5.22 2.34 -0.02; Zr 5.15 7.44 -0.01; Zr 0.03 12.65 0.03; Zr 2.61 0.05 0.03; Zr 2.54 10.01 0.03; O 1.90 9.12 16.97; O 4.59 3.42 17.07; Zr 2.84 2.48 17.62; Zr 0.21 15.10 17.64; Zr 2.87 7.46 17.65; Zr 0.18 10.11 17.66; Zr 2.82 12.51 17.68; Zr 0.25 5.14 17.69; O 1.99 5.85 18.86; O 4.60 6.78 18.90; O 1.79 11.06 19.01; W 0.73 12.54 20.28; W 3.62 11.14 20.32; W 5.01 2.90 20.33; W 2.59 1.56 20.35; W 4.14 8.36 20.36; W 2.10 4.25 20.36; W 3.10 13.98 20.38; W 0.23 0.11 20.42; W 1.22 9.69 20.47; W 1.72 7.08 20.49; W 4.48 5.54 20.53"}}, "run_times": ["r²SCAN+rVV10 relaxation of the film's bulk crystal in VASP (12 atoms): 608 s on 32 vCPUs (AMD EPYC).", "r²SCAN+rVV10, PBEsol, LDA, RPBE, TASK band edges of the film's bulk crystal in VASP (12 atoms): 92 s on 32 vCPUs (AMD EPYC).", "HSE06 band edges of the film's bulk crystal in VASP (12 atoms): 2,387 s on 32 vCPUs (AMD EPYC).", "r²SCAN+rVV10 Berry phases and PBEsol optical permittivity of the film's bulk crystal in VASP (12 atoms): 736 s on 32 vCPUs (AMD EPYC).", "r²SCAN+rVV10 relaxation of an electrode's bulk crystal in VASP (2 atoms): 181 s on 16 vCPUs (AMD EPYC).", "r²SCAN+rVV10 relaxation and single points of a molecule in VASP (2 atoms): 313 s on 16 vCPUs (AMD EPYC).", "search for an interface's structure with the learned potential PET-MAD, 4 runs (124 to 127 atoms): 561 to 892 s each on 32 vCPUs (AMD EPYC, Intel Xeon).", "first relaxation of a capacitor with the learned potential PET-MAD, 18 runs (160 to 199 atoms): 16 to 38 s each on 8 vCPUs (AMD EPYC, Intel Xeon).", "r²SCAN+rVV10 relaxation of a capacitor in VASP, with steps from PET-MAD, 19 runs (160 to 199 atoms): 1,662 to 5,649 s each on 32 vCPUs (AMD EPYC, Intel Xeon).", "r²SCAN+rVV10 single point of a capacitor in VASP, with Bader charges by critic2, 3 runs (196 to 199 atoms): 997 to 1,422 s each on 32 vCPUs (AMD EPYC).", "PBEsol, LDA, RPBE single points of a capacitor in VASP, 3 runs (196 to 199 atoms): 1,298 to 1,528 s each on 32 vCPUs (AMD EPYC, Intel Xeon).", "PBEsol single point of a capacitor in VASP, 3 runs (196 to 199 atoms): 831 to 1,456 s each on 32 vCPUs (AMD EPYC, Intel Xeon).", "r²SCAN+rVV10 single point of a capacitor with spin in VASP, 3 runs (196 to 199 atoms): 2,866 to 3,748 s each on 32 vCPUs (AMD EPYC).", "TASK single point of a capacitor in VASP, 3 runs (196 to 199 atoms): 1,334 to 1,865 s each on 32 vCPUs (AMD EPYC).", "r²SCAN+rVV10 band edges and Berry phase of a crystal that repeats the film's middle in VASP, 3 runs (12 atoms): 82 to 105 s each on 32 vCPUs (AMD EPYC)."]}